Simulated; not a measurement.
{"formula": "CdGa2O4", "space_group": "Fd-3m", "property": "orbital make-up of the electronic states", "method": {"name": "r²SCAN, with Löwdin's projections of the states", "program": "our DFT code", "known_error": "In our tests on 61 crystals, our DFT code and VASP agreed within 0.05 eV on a centre and 1 point on a share nine times in ten, but another choice of orbitals often changes a share by 10 to 60% of itself, and typically moves a centre by 0.1 eV, or by 0.3 for an early metal's d and 0.7 for a metal's p."}, "notes": ["Our DFT code projects the states on free atoms' orbitals, made orthogonal by Löwdin's method, and our own script averages over energy, so counts and shares are approximate.", "A shell's centre is the mean energy of the middle 80% of its filled states, over all its element's atoms, and its marks are the means around their 10% and 90% points. Its count includes its share of the bonds, so a formally empty shell has one too.", "What a shell has below the lowest energy that is counted, as in the 2s bands of N, O and F, is left out, so its count can be short.", "In our tests against measurement (in arXiv:1505.05245 and arXiv:2007.11150), r²SCAN put the d states of Zn and Cd 1.6 to 3.2 eV too high.", "Energies are from the valence-band top, and states are counted down to −12 eV, or −17 for Cd 4d and Ga 4s. A shell may have gaps between its marks, so its centre is a mean and needn't be a level. Weight in a distant band can pull a mark far out, and the centre too.", "The shares of the highest filled and the lowest empty state are means over any states that are degenerate with them. Those within 0.3 eV can differ, since a flatter band nearby can outweigh that state.", "The remaining notes are on the crystal's structure and ground state.", "The gap of an oxide of Zn, Cd, In or tetravalent Sn in r²SCAN is often half the real one."], "caution": "Some of these results are doubtful; see the notes after them.", "values": {"filled_shells": {"Cd 4d": {"electrons_per_atom": 9.9, "centre_eV": -5.92, "lower_mark_eV": -6.6, "upper_mark_eV": -3.3}, "Ga 4s": {"electrons_per_atom": 0.5, "centre_eV": -5.19, "lower_mark_eV": -6.5, "upper_mark_eV": -3.3}, "Ga 4p": {"electrons_per_atom": 0.7, "centre_eV": -3.08, "lower_mark_eV": -5.3, "upper_mark_eV": -1.3}, "O 2p": {"electrons_per_atom": 5.0, "centre_eV": -2.16, "lower_mark_eV": -5.5, "upper_mark_eV": -0.3}}, "shares_within_0.3_eV_of_the_valence_band_top_percent": {"O 2p": 90, "Cd 4d": 7, "the rest": 3}, "shares_within_0.3_eV_of_the_conduction_band_bottom_percent": {"Ga 4s": 26, "O 2p": 6, "Ga 4p": 1, "the rest": 67}, "shares_of_the_highest_filled_state_percent": {"O 2p": 91, "Cd 4d": 7, "the rest": 2}, "shares_of_the_lowest_empty_state_percent": {"Ga 4s": 28, "the rest": 72}}, "structure": {"origin_choice": 2, "cell": {"a": 8.613}, "sites": [["Cd", "8a", 0.125, 0.125, 0.125], ["Ga", "16d", 0.5, 0.5, 0.5], ["O", "32e", 0.2681, 0.2681, 0.2681]], "relaxed_in": "r²SCAN", "starting_structure": "a calculated one from the Materials Project"}, "ground_state": {"method": "r²SCAN", "program": "our DFT code", "energy_above_hull_meV_per_atom": 0, "magnetic_order": "none"}, "notes_on_the_results": {"notes": ["The rest of the states lies in shells that aren't named, such as most elements' outer s, or in no orbital, as between the atoms. At the conduction-band bottom it is so large that the named shells are a poor description. Most metals' empty p shells aren't projected on, so their neighbours' counts and shares take in part of that weight.", "The remaining notes are on the crystal's structure and ground state.", "Learned potentials relaxed some other structures of this formula and put them higher, and DFT didn't calculate them, so one may still be lower."]}, "run_times": {"this_property": ["Our DFT code, r²SCAN single point with density of states (14 atoms, 5×5×5 k-mesh, 11×11×11 k-mesh for the density of states): 7 s on 16 vCPUs (Intel Xeon)."]}}